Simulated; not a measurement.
{"formula": "Cd3O2S", "space_group": "Cc", "property": "effective masses", "method": {"name": "r²SCAN without spin–orbit coupling or phonons, as the bare bands' conductivity masses, averaged over each edge's carriers at 300 K", "program": "The DFT code and BoltzTraP2 26.3.1"}, "notes": ["A carrier's mass is the harmonic mean over directions.", "The distance to the next band is the least at one k-point, among the states within 0.1 eV of the edge.", "The remaining notes are on the crystal's structure and ground state.", "The gap of an oxide of Zn, Cd, In or tetravalent Sn in r²SCAN is often half the real one."], "caution": "Some of these results are doubtful; see the notes after them.", "values": {"electron_mass_mₑ": 0.1, "electron_masses_by_direction_mₑ": {"at 16° from c": 0.094, "at 16° from the normal to the bc plane": 0.11, "along b": 0.11}, "electron_density_of_states_mass_mₑ": 0.094, "effective_density_of_conduction_states_at_300_K_per_cm3": 7.2e+17, "conduction_bottom_at": "Γ", "distance_to_the_next_conduction_band_eV": 3.18, "hole_mass_mₑ": 1.1, "hole_masses_by_direction_mₑ": {"at 6° from c": 0.5, "along b": 2.6, "at 6° from the normal to the bc plane": 2.8}, "hole_density_of_states_mass_mₑ": 1.6, "effective_density_of_valence_states_at_300_K_per_cm3": 4.9e+19, "valence_top_at": "Γ", "distance_to_the_next_valence_band_eV": 0.03}, "structure": {"cell": {"a": 6.493, "b": 11.371, "c": 6.449, "beta": 108.76}, "sites": [["Cd", "4a", 0, 0.0804, 0], ["Cd", "4a", 0.0561, 0.2263, 0.5059], ["Cd", "4a", 0.0568, 0.3956, 0.0427], ["O", "4a", 0.4116, 0.2587, 0.6427], ["O", "4a", 0.4101, 0.4185, 0.1387], ["S", "4a", 0.4112, 0.0903, 0.1324]], "relaxed_in": "r²SCAN", "starting_structure": "a calculated one from the Alexandria database"}, "ground_state": {"method": "r²SCAN", "program": "dft", "energy_above_hull_meV_per_atom": 88, "magnetic_order": "none"}, "notes_on_the_results": {"notes": ["The gap of these bands, 0.42 eV, is well under HSE06's with spin–orbit coupling, 1.14, so a light band's mass is probably too light."], "on_the_method": {"known_error": "These bands' gap is far from HSE06's, which our tests don't cover, and a light band's mass can then be off by a factor of two or more."}}, "run_times": {"this_property": ["r²SCAN single point with band energies, 5 runs (12 atoms, 108 k-points): from 17 s (bands at 88 k-points) to 24 s (bands at 262 k-points) on 16 vCPUs (AMD EPYC), summing to 1.8 min.", "BoltzTraP2, band interpolation and Boltzmann transport (12 atoms, 5 bands, 608 irreducible k-points): 8 s on 4 vCPUs (AMD EPYC).", "Together these used 29 vCPU-minutes."]}}